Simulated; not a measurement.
{"formula": "Sc4Ir2Si", "space_group": "R-3m", "property": "plasma frequency and Fermi velocity", "method": {"name": "r²SCAN", "program": "The DFT code and BoltzTraP2 26.3.1", "known_error": "In our tests on 28 metals, its plasma frequencies missed the measured ones by 13% in the median and were mostly too high, most of all in the magnets Fe and FeSn, at 1.7 and 2.6 times the measured."}, "notes": ["BoltzTraP2 interpolated the bands from 169 irreducible k-points. The sums over the Fermi surface are at 300 K, without spin–orbit coupling. The plasma frequency is Drude's, unscreened. All electrons are taken to have one mean free path λ, which isn't calculated. Correlations that make electrons heavier are left out."], "structure": {"cell": {"a": 4.533, "c": 22.174}, "sites": [["Sc", "6c", 0, 0, 0.1293], ["Sc", "6c", 0, 0, 0.3821], ["Ir", "6c", 0, 0, 0.2532], ["Si", "3a", 0, 0, 0]], "relaxed_in": "r²SCAN", "starting_structure": "a calculated one from the Alexandria database"}, "values": {"plasma_frequency_eV": 2.51, "rms_fermi_velocity_1e5_m_per_s": 3.27, "resistivity_times_mean_free_path_1e-16_ohm_m2": 26.3, "lowest_plasma_frequency_eV": 2.42, "highest_plasma_frequency_eV": 2.67, "resistivity_times_mean_free_path_along_best_axis_1e-16_ohm_m2": 22.1, "resistivity_times_mean_free_path_along_worst_axis_1e-16_ohm_m2": 29.1}, "ground_state": {"method": "r²SCAN", "program": "dft", "energy_above_hull_meV_per_atom": 100, "magnetic_order": "none"}, "notes_on_the_results": {"notes": ["The plasma frequency is 2.42 eV in the ab plane and 2.67 along c, with a root mean square of 2.51. On their own k-mesh, these sums have 0.42 states per eV and atom at the Fermi level.", "The resistivity times λ is 29.1 × 10⁻¹⁶ Ω m² in the ab plane and 22.1 along c, with a harmonic mean of 26.3."]}, "run_times": {"this_property": ["r²SCAN single point with band energies, 2 runs (7 atoms, 392 k-points): 11 s (bands at 58 k-points) and 16 s (bands at 169 k-points) on 4 vCPUs.", "r²SCAN single point with band energies (7 atoms, 392 k-points, bands at 320 k-points): 10 s on 16 vCPUs (AMD EPYC).", "BoltzTraP2, band interpolation and Boltzmann transport, 2 runs (7 atoms, 4 bands): 3 s (58 irreducible k-points) and 3 s (169 irreducible k-points) on 4 vCPUs (AMD EPYC).", "Together these used 4.9 vCPU-minutes."]}}